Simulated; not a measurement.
{"formula": "Na2ScSbSe4", "space_group": "P2/m", "property": "effective masses", "method": {"name": "r²SCAN+rVV10 without spin–orbit coupling or phonons, as the bare bands' conductivity masses, averaged over each edge's carriers at 300 K", "program": "The DFT code and BoltzTraP2 26.3.1", "known_error": "In our tests against HSE06 with spin–orbit coupling, r²SCAN's mean masses were 8% off for the electrons of 12 semiconductors and 13% off for the holes of nine, which were mostly too light."}, "notes": ["A carrier's mass is the harmonic mean over directions.", "The distance to the next band is the least at one k-point, among the states within 0.1 eV of the edge.", "Spin–orbit coupling on its heavy atoms can change the masses markedly.", "Coordinates of k are in the reciprocal axes of the conventional cell.", "The remaining notes are on the crystal's structure and ground state.", "The gap in r²SCAN+rVV10 is typically 20 to 30% too narrow, by our tests."], "caution": "Some of these results are doubtful; see the notes after them.", "structure": {"cell": {"a": 7.014, "b": 4.003, "c": 7.223, "beta": 108.49}, "sites": [["Na", "1a", 0, 0, 0], ["Na", "1e", 0.5, 0.5, 0], ["Sc", "1f", 0, 0.5, 0.5], ["Sb", "1g", 0.5, 0, 0.5], ["Se", "2m", 0.2309, 0, 0.7224], ["Se", "2n", 0.2436, 0.5, 0.2701]], "relaxed_in": "r²SCAN+rVV10", "starting_structure": "a calculated one from the Alexandria database"}, "values": {"electron_mass_mₑ": 0.83, "electron_masses_by_direction_mₑ": {"along b": 0.38, "at 8° from [101]": 1.3, "at 6° from [10−1]": 4.6}, "electron_density_of_states_mass_mₑ": 1.7, "effective_density_of_conduction_states_at_300_K_per_cm3": 5.8e+19, "conduction_bottom_at": "Γ", "distance_to_the_next_conduction_band_eV": 0.06, "hole_mass_mₑ": 0.63, "hole_masses_by_direction_mₑ": {"at 4° from a": 0.28, "along b": 1.2, "at 4° from the normal to the ab plane": 2.4}, "hole_density_of_states_mass_mₑ": 1.4, "effective_density_of_valence_states_at_300_K_per_cm3": 4.2e+19, "valence_top_at": "zone-boundary point k = (0, 0.5, 0)", "distance_to_the_next_valence_band_eV": 0.88}, "ground_state": {"method": "r²SCAN+rVV10", "program": "dft", "energy_above_hull_meV_per_atom": 16, "magnetic_order": "none"}, "notes_on_the_results": {"notes": ["HSE06 puts the conduction bottom at zone-boundary point k = (0, 0, 0.5), so the electrons' masses may differ from these.", "With spin–orbit coupling the conduction bottom is at the zone-boundary point k = (0, 0, 0.5), so the electrons' masses may differ from these."]}, "run_times": {"this_property": ["r²SCAN+rVV10 single point with band energies (8 atoms, 54 k-points, bands at 78 k-points): 19 s on 4 vCPUs (AMD EPYC).", "r²SCAN+rVV10 single point with band energies, 4 runs (8 atoms, 54 k-points): from 7 s (bands at 261 k-points) to 12 s (bands at 320 k-points) on 16 vCPUs, summing to 40 s.", "BoltzTraP2, band interpolation and Boltzmann transport (8 atoms, 3 bands, 583 irreducible k-points): 6 s on 4 vCPUs (AMD EPYC).", "Together these used 12 vCPU-minutes."]}}